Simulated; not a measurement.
{"formula": "Ta3Pd2", "space_group": "I4/mmm", "property": "orbital make-up of the electronic states", "method": {"name": "r²SCAN, with Löwdin's projections of the states", "program": "our DFT code", "known_error": "In our tests on 61 crystals, our DFT code and VASP agreed within 0.05 eV on a centre and 1 point on a share nine times in ten, but another choice of orbitals often changes a share by 10 to 60% of itself, and typically moves a centre by 0.1 eV, or by 0.3 for an early metal's d and 0.7 for a metal's p."}, "notes": ["Our DFT code projects the states on free atoms' orbitals, made orthogonal by Löwdin's method, and our own script averages over energy, so counts and shares are approximate.", "A shell's centre is the mean energy of the middle 80% of its filled states, over all its element's atoms, and its marks are the means around their 10% and 90% points. Its count includes its share of the bonds, so a formally empty shell has one too.", "Energies are from the Fermi level, and states are counted down to −12 eV, or −17 for Ta 5d. A shell may have gaps between its marks, so its centre is a mean and needn't be a level. Weight in a distant band can pull a mark far out, and the centre too.", "Densities of states are of both spins, and are converged to about 5%, except beside narrow peaks and in dips. Those at the Fermi level are averaged over about 0.1 eV, so beside a steep edge they take in its tail.", "The rest of the states lies in shells that aren't named, such as most elements' outer s, or in no orbital, as between the atoms. Most metals' empty p shells aren't projected on, so their neighbours' counts and shares take in part of that weight.", "These states are calculated without spin–orbit coupling, which would split Ta 5d."], "values": {"filled_shells": {"Ta 5d": {"electrons_per_atom": 3.9, "centre_eV": -2.29, "lower_mark_eV": -4.8, "upper_mark_eV": -0.5}, "Pd 4d": {"electrons_per_atom": 9.2, "centre_eV": -3.64, "lower_mark_eV": -5.2, "upper_mark_eV": -1.7}}, "states_at_the_fermi_level_per_eV_per_atom": 0.66, "mean_states_per_eV_per_atom_in_ranges_from_the_fermi_level": {"−1.5 to 0 eV": 0.88, "−0.3 to 0 eV": 0.7, "0 to 0.3 eV": 0.61, "0 to 1.5 eV": 0.53}, "shares_at_the_fermi_level_percent": {"Ta 5d": 67, "Pd 4d": 13, "the rest": 20}, "states_at_the_fermi_level_per_eV_per_atom_of_its_element": {"Ta 5d": 0.74, "Pd 4d": 0.22}}, "structure": {"cell": {"a": 3.279, "c": 15.525}, "sites": [["Ta", "2a", 0, 0, 0], ["Ta", "4e", 0, 0, 0.3923], ["Pd", "4e", 0, 0, 0.1984]], "relaxed_in": "r²SCAN", "starting_structure": "a calculated one from the Open Quantum Materials Database"}, "ground_state": {"method": "r²SCAN", "program": "our DFT code", "energy_above_hull_meV_per_atom": 2, "magnetic_order": "none"}, "notes_on_the_results": {"notes": ["Within 1.5 eV of the Fermi level the density of states, per eV and atom and averaged over about 0.1 eV, is highest (1.25) at −1.25 eV. Within 1.5 eV of the Fermi level it is lowest (0.23) at +1.15 eV."]}, "run_times": {"this_property": ["Our DFT code, r²SCAN single point with density of states (5 atoms, 11×11×11 k-mesh, 20×20×20 k-mesh for the density of states): 13 s on 16 vCPUs (AMD EPYC)."]}}